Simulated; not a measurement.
{"series": "dissociative adsorption, as the face changes (reaction: Si₄H₁₀(g) → Si₂H₅* + Si₂H₅*; crystal: Si; cover of the other sites: H)", "what_changes": "the face", "about": "These values are gathered from the members' own records, and the series may have further members that aren't given here. A pair of members is compared in the methods that have both. The methods disagree on it if two put it in opposite orders, each by more than any stated margin, and it's otherwise too close to tell if one is within that margin. Signs are counted likewise. A percentage is null where the mean size is within the margin. Agreement between methods doesn't show that they're right.", "quantities": [{"quantity": "the barrier from the lowest earlier minimum on the surface to the saddle, in eV", "methods_and_checks": [{"for": ["(001)-2×1 with rebonded SB steps, at two neighbouring rebonded atoms at a step's foot (bare Si and bare Si)"], "about": "Plane-wave PAW DFT on slabs in the DFT code, with no zero-point terms. A learned potential proposed the structures, r²SCAN+rVV10 converged them, and any other method is a single point on those. This sort of step missed our check against measurements. Against 3 measured activation energies of hydrides' and HCl's sticking on Si(001) and Ge(001), with zero-point terms added and the lowest of our mechanisms for each, r²SCAN+rVV10 was off by 0.33 eV on average (98% of their mean size), and too low in each. On the same structures the error was 0.26 eV (77%) in HSE06-D3(BJ), 0.21 eV (62%) in rev-vdW-DF2, 0.19 eV (57%) in RPBE. An apparent activation energy of sticking is only a rough measure of the saddle's energy from the gas. RPBE has no dispersion term, so can put a state that dispersion binds, as it does a large adsorbed molecule, far too high. The methods' agreement is therefore also counted without it."}, {"for": ["(001)-2×1, at the two atoms of one dimer (bare Si and bare Si)", "(110), at two bonded surface atoms (bare Si and bare Si)"], "about": "Plane-wave PAW DFT on slabs in the DFT code, with no zero-point terms. A learned potential proposed the structures, r²SCAN+rVV10 converged them, and any other method is a single point on those. This sort of step missed our check against measurements. Against 3 measured activation energies of hydrides' and HCl's sticking on Si(001) and Ge(001), with zero-point terms added and the lowest of our mechanisms for each, r²SCAN+rVV10 was off by 0.33 eV on average (98% of their mean size), and too low in each. On the same structures the error was 0.26 eV (77%) in HSE06-D3(BJ), 0.21 eV (62%) in rev-vdW-DF2, 0.19 eV (57%) in RPBE. An apparent activation energy of sticking is only a rough measure of the saddle's energy from the gas. RPBE has no dispersion term, so can put a state that dispersion binds, as it does a large adsorbed molecule, far too high. The methods' agreement is therefore also counted without it. A value “on a cluster” is a hybrid's on the slab, corrected to the named method on a cluster that is cut from it, and so isn't independent of that hybrid's."}], "members": [{"member": "(001)-2×1 with rebonded SB steps, at two neighbouring rebonded atoms at a step's foot (bare Si and bare Si)", "note": "Its own record lists a doubt.", "r²SCAN+rVV10": 0.32, "HSE06-D3(BJ)": 0.35, "rev-vdW-DF2": 0.32, "RPBE": 0.31}, {"member": "(001)-2×1, at the two atoms of one dimer (bare Si and bare Si)", "note": "Its own record lists a doubt.", "r²SCAN+rVV10": 0.58, "HSE06-D3(BJ)": 0.65, "rev-vdW-DF2": 0.57, "RPBE": 0.52, "ωB97M-V on a cluster": 0.77}, {"member": "(110), at two bonded surface atoms (bare Si and bare Si)", "note": "Its own record lists a doubt.", "r²SCAN+rVV10": 0.53, "CCSD(T) on a cluster": 0.7, "HSE06-D3(BJ)": 0.58, "rev-vdW-DF2": 0.55, "RPBE": 0.56, "ωB97M-V on a cluster": 0.73}], "agreement": {"margin": 0.03, "all methods but RPBE and ωB97M-V on a cluster and CCSD(T) on a cluster": {"on_each_member's_sign": {"agree": 3, "disagree": 0}, "on_each_pair's_order": {"agree": 2, "disagree": 0, "too_close_to_tell": 1}}, "all methods": {"on_each_member's_sign": {"agree": 3, "disagree": 0}, "on_each_pair's_order": {"agree": 2, "disagree": 1}}, "HSE06-D3(BJ) against r²SCAN+rVV10": {"on_each_member's_sign": {"agree": 3, "disagree": 0}, "on_each_pair's_order": {"agree": 3, "disagree": 0}, "mean_difference": 0.05, "mean_absolute_difference_as_percent_of_the_mean_size": 10.5, "mean_absolute_difference_in_changes_between_members_as_percent_of_their_mean_size": 15.4}, "rev-vdW-DF2 against r²SCAN+rVV10": {"on_each_member's_sign": {"agree": 3, "disagree": 0}, "on_each_pair's_order": {"agree": 2, "disagree": 0, "too_close_to_tell": 1}, "mean_difference": 0.00333, "mean_absolute_difference_as_percent_of_the_mean_size": 2.1, "mean_absolute_difference_in_changes_between_members_as_percent_of_their_mean_size": 11.5}, "RPBE against r²SCAN+rVV10": {"on_each_member's_sign": {"agree": 3, "disagree": 0}, "on_each_pair's_order": {"agree": 2, "disagree": 1}, "mean_difference": -0.0133, "mean_absolute_difference_as_percent_of_the_mean_size": 7.0, "mean_absolute_difference_in_changes_between_members_as_percent_of_their_mean_size": 34.6}, "ωB97M-V on a cluster against r²SCAN+rVV10": {"on_each_member's_sign": {"agree": 2, "disagree": 0}, "on_each_pair's_order": {"agree": 1, "disagree": 0}, "mean_difference": 0.195, "mean_absolute_difference_as_percent_of_the_mean_size": 35.1, "mean_absolute_difference_in_changes_between_members_as_percent_of_their_mean_size": 20.0}}}, {"quantity": "the largest rise on the whole way from the reactants to the products, any desorption included, in eV", "methods_and_checks": [{"for": ["(001)-2×1 with rebonded SB steps, at two neighbouring rebonded atoms at a step's foot (bare Si and bare Si)"], "about": "Plane-wave PAW DFT on slabs in the DFT code, with no zero-point terms. A learned potential proposed the structures, r²SCAN+rVV10 converged them, and any other method is a single point on those. This sort of step missed our check against measurements. Against 3 measured activation energies of hydrides' and HCl's sticking on Si(001) and Ge(001), with zero-point terms added and the lowest of our mechanisms for each, r²SCAN+rVV10 was off by 0.33 eV on average (98% of their mean size), and too low in each. On the same structures the error was 0.26 eV (77%) in HSE06-D3(BJ), 0.21 eV (62%) in rev-vdW-DF2, 0.19 eV (57%) in RPBE. An apparent activation energy of sticking is only a rough measure of the saddle's energy from the gas. RPBE has no dispersion term, so can put a state that dispersion binds, as it does a large adsorbed molecule, far too high. The methods' agreement is therefore also counted without it."}, {"for": ["(001)-2×1, at the two atoms of one dimer (bare Si and bare Si)", "(110), at two bonded surface atoms (bare Si and bare Si)"], "about": "Plane-wave PAW DFT on slabs in the DFT code, with no zero-point terms. A learned potential proposed the structures, r²SCAN+rVV10 converged them, and any other method is a single point on those. This sort of step missed our check against measurements. Against 3 measured activation energies of hydrides' and HCl's sticking on Si(001) and Ge(001), with zero-point terms added and the lowest of our mechanisms for each, r²SCAN+rVV10 was off by 0.33 eV on average (98% of their mean size), and too low in each. On the same structures the error was 0.26 eV (77%) in HSE06-D3(BJ), 0.21 eV (62%) in rev-vdW-DF2, 0.19 eV (57%) in RPBE. An apparent activation energy of sticking is only a rough measure of the saddle's energy from the gas. RPBE has no dispersion term, so can put a state that dispersion binds, as it does a large adsorbed molecule, far too high. The methods' agreement is therefore also counted without it. A value “on a cluster” is a hybrid's on the slab, corrected to the named method on a cluster that is cut from it, and so isn't independent of that hybrid's."}], "members": [{"member": "(001)-2×1 with rebonded SB steps, at two neighbouring rebonded atoms at a step's foot (bare Si and bare Si)", "note": "Its own record lists a doubt.", "r²SCAN+rVV10": 0.32, "HSE06-D3(BJ)": 0.35, "rev-vdW-DF2": 0.32, "RPBE": 0.51}, {"member": "(001)-2×1, at the two atoms of one dimer (bare Si and bare Si)", "note": "Its own record lists a doubt.", "r²SCAN+rVV10": 0.58, "HSE06-D3(BJ)": 0.65, "rev-vdW-DF2": 0.57, "RPBE": 0.86, "ωB97M-V on a cluster": 0.77}, {"member": "(110), at two bonded surface atoms (bare Si and bare Si)", "note": "Its own record lists a doubt.", "r²SCAN+rVV10": 0.53, "CCSD(T) on a cluster": 0.7, "HSE06-D3(BJ)": 0.58, "rev-vdW-DF2": 0.55, "RPBE": 0.94, "ωB97M-V on a cluster": 0.73}], "agreement": {"margin": 0.03, "all methods but RPBE and ωB97M-V on a cluster and CCSD(T) on a cluster": {"on_each_member's_sign": {"agree": 3, "disagree": 0}, "on_each_pair's_order": {"agree": 2, "disagree": 0, "too_close_to_tell": 1}}, "all methods": {"on_each_member's_sign": {"agree": 3, "disagree": 0}, "on_each_pair's_order": {"agree": 2, "disagree": 1}}, "HSE06-D3(BJ) against r²SCAN+rVV10": {"on_each_member's_sign": {"agree": 3, "disagree": 0}, "on_each_pair's_order": {"agree": 3, "disagree": 0}, "mean_difference": 0.05, "mean_absolute_difference_as_percent_of_the_mean_size": 10.5, "mean_absolute_difference_in_changes_between_members_as_percent_of_their_mean_size": 15.4}, "rev-vdW-DF2 against r²SCAN+rVV10": {"on_each_member's_sign": {"agree": 3, "disagree": 0}, "on_each_pair's_order": {"agree": 2, "disagree": 0, "too_close_to_tell": 1}, "mean_difference": 0.00333, "mean_absolute_difference_as_percent_of_the_mean_size": 2.1, "mean_absolute_difference_in_changes_between_members_as_percent_of_their_mean_size": 11.5}, "RPBE against r²SCAN+rVV10": {"on_each_member's_sign": {"agree": 3, "disagree": 0}, "on_each_pair's_order": {"agree": 2, "disagree": 1}, "mean_difference": 0.293, "mean_absolute_difference_as_percent_of_the_mean_size": 61.5, "mean_absolute_difference_in_changes_between_members_as_percent_of_their_mean_size": 84.6}, "ωB97M-V on a cluster against r²SCAN+rVV10": {"on_each_member's_sign": {"agree": 2, "disagree": 0}, "on_each_pair's_order": {"agree": 1, "disagree": 0}, "mean_difference": 0.195, "mean_absolute_difference_as_percent_of_the_mean_size": 35.1, "mean_absolute_difference_in_changes_between_members_as_percent_of_their_mean_size": 20.0}}}, {"quantity": "the saddle's energy from the gas, in eV", "methods_and_checks": [{"for": ["(001)-2×1 with rebonded SB steps, at two neighbouring rebonded atoms at a step's foot (bare Si and bare Si)"], "about": "Plane-wave PAW DFT on slabs in the DFT code, with no zero-point terms. A learned potential proposed the structures, r²SCAN+rVV10 converged them, and any other method is a single point on those. This sort of step missed our check against measurements. Against 3 measured activation energies of hydrides' and HCl's sticking on Si(001) and Ge(001), with zero-point terms added and the lowest of our mechanisms for each, r²SCAN+rVV10 was off by 0.33 eV on average (98% of their mean size), and too low in each. On the same structures the error was 0.26 eV (77%) in HSE06-D3(BJ), 0.21 eV (62%) in rev-vdW-DF2, 0.19 eV (57%) in RPBE. An apparent activation energy of sticking is only a rough measure of the saddle's energy from the gas. RPBE has no dispersion term, so can put a state that dispersion binds, as it does a large adsorbed molecule, far too high. The methods' agreement is therefore also counted without it."}, {"for": ["(001)-2×1, at the two atoms of one dimer (bare Si and bare Si)", "(110), at two bonded surface atoms (bare Si and bare Si)"], "about": "Plane-wave PAW DFT on slabs in the DFT code, with no zero-point terms. A learned potential proposed the structures, r²SCAN+rVV10 converged them, and any other method is a single point on those. This sort of step missed our check against measurements. Against 3 measured activation energies of hydrides' and HCl's sticking on Si(001) and Ge(001), with zero-point terms added and the lowest of our mechanisms for each, r²SCAN+rVV10 was off by 0.33 eV on average (98% of their mean size), and too low in each. On the same structures the error was 0.26 eV (77%) in HSE06-D3(BJ), 0.21 eV (62%) in rev-vdW-DF2, 0.19 eV (57%) in RPBE. An apparent activation energy of sticking is only a rough measure of the saddle's energy from the gas. RPBE has no dispersion term, so can put a state that dispersion binds, as it does a large adsorbed molecule, far too high. The methods' agreement is therefore also counted without it. A value “on a cluster” is a hybrid's on the slab, corrected to the named method on a cluster that is cut from it, and so isn't independent of that hybrid's."}], "members": [{"member": "(001)-2×1 with rebonded SB steps, at two neighbouring rebonded atoms at a step's foot (bare Si and bare Si)", "note": "Its own record lists a doubt.", "r²SCAN+rVV10": -0.37, "HSE06-D3(BJ)": -0.69, "rev-vdW-DF2": -0.61, "RPBE": 0.51}, {"member": "(001)-2×1, at the two atoms of one dimer (bare Si and bare Si)", "note": "Its own record lists a doubt.", "r²SCAN+rVV10": -0.16, "HSE06-D3(BJ)": -0.45, "rev-vdW-DF2": -0.18, "RPBE": 0.86, "ωB97M-V on a cluster": -0.18}, {"member": "(110), at two bonded surface atoms (bare Si and bare Si)", "note": "Its own record lists a doubt.", "r²SCAN+rVV10": -0.19, "CCSD(T) on a cluster": -0.1, "HSE06-D3(BJ)": -0.43, "rev-vdW-DF2": -0.17, "RPBE": 0.94, "ωB97M-V on a cluster": -0.14}], "agreement": {"margin": 0.03, "all methods but RPBE and ωB97M-V on a cluster and CCSD(T) on a cluster": {"on_each_member's_sign": {"agree": 3, "disagree": 0}, "on_each_pair's_order": {"agree": 2, "disagree": 0, "too_close_to_tell": 1}}, "all methods": {"on_each_member's_sign": {"agree": 0, "disagree": 3}, "on_each_pair's_order": {"agree": 2, "disagree": 0, "too_close_to_tell": 1}}, "HSE06-D3(BJ) against r²SCAN+rVV10": {"on_each_member's_sign": {"agree": 3, "disagree": 0}, "on_each_pair's_order": {"agree": 2, "disagree": 0, "too_close_to_tell": 1}, "mean_difference": -0.283, "mean_absolute_difference_as_percent_of_the_mean_size": 118.1, "mean_absolute_difference_in_changes_between_members_as_percent_of_their_mean_size": 38.1}, "rev-vdW-DF2 against r²SCAN+rVV10": {"on_each_member's_sign": {"agree": 3, "disagree": 0}, "on_each_pair's_order": {"agree": 2, "disagree": 0, "too_close_to_tell": 1}, "mean_difference": -0.08, "mean_absolute_difference_as_percent_of_the_mean_size": 38.9, "mean_absolute_difference_in_changes_between_members_as_percent_of_their_mean_size": 123.8}, "RPBE against r²SCAN+rVV10": {"on_each_member's_sign": {"agree": 0, "disagree": 3}, "on_each_pair's_order": {"agree": 2, "disagree": 0, "too_close_to_tell": 1}, "mean_difference": 1.01, "mean_absolute_difference_as_percent_of_the_mean_size": 420.8, "mean_absolute_difference_in_changes_between_members_as_percent_of_their_mean_size": 119.0}, "ωB97M-V on a cluster against r²SCAN+rVV10": {"on_each_member's_sign": {"agree": 2, "disagree": 0}, "on_each_pair's_order": {"agree": 0, "disagree": 0, "too_close_to_tell": 1}, "mean_difference": 0.015, "mean_absolute_difference_as_percent_of_the_mean_size": 20.0, "mean_absolute_difference_in_changes_between_members_as_percent_of_their_mean_size": null}}}, {"quantity": "the adsorption energy, in eV", "methods_and_checks": [{"for": ["(001)-2×1 with rebonded SB steps, at two neighbouring rebonded atoms at a step's foot (bare Si and bare Si)"], "about": "Plane-wave PAW DFT on slabs in the DFT code, with no zero-point terms. A learned potential proposed the structures, r²SCAN+rVV10 converged them, and any other method is a single point on those. This sort of step missed our check against measurements. Against 3 measured activation energies of hydrides' and HCl's sticking on Si(001) and Ge(001), with zero-point terms added and the lowest of our mechanisms for each, r²SCAN+rVV10 was off by 0.33 eV on average (98% of their mean size), and too low in each. On the same structures the error was 0.26 eV (77%) in HSE06-D3(BJ), 0.21 eV (62%) in rev-vdW-DF2, 0.19 eV (57%) in RPBE. An apparent activation energy of sticking is only a rough measure of the saddle's energy from the gas. RPBE has no dispersion term, so can put a state that dispersion binds, as it does a large adsorbed molecule, far too high. The methods' agreement is therefore also counted without it."}, {"for": ["(001)-2×1, at the two atoms of one dimer (bare Si and bare Si)", "(110), at two bonded surface atoms (bare Si and bare Si)"], "about": "Plane-wave PAW DFT on slabs in the DFT code, with no zero-point terms. A learned potential proposed the structures, r²SCAN+rVV10 converged them, and any other method is a single point on those. This sort of step missed our check against measurements. Against 3 measured activation energies of hydrides' and HCl's sticking on Si(001) and Ge(001), with zero-point terms added and the lowest of our mechanisms for each, r²SCAN+rVV10 was off by 0.33 eV on average (98% of their mean size), and too low in each. On the same structures the error was 0.26 eV (77%) in HSE06-D3(BJ), 0.21 eV (62%) in rev-vdW-DF2, 0.19 eV (57%) in RPBE. An apparent activation energy of sticking is only a rough measure of the saddle's energy from the gas. RPBE has no dispersion term, so can put a state that dispersion binds, as it does a large adsorbed molecule, far too high. The methods' agreement is therefore also counted without it. A value “on a cluster” is a hybrid's on the slab, corrected to the named method on a cluster that is cut from it, and so isn't independent of that hybrid's."}], "members": [{"member": "(001)-2×1 with rebonded SB steps, at two neighbouring rebonded atoms at a step's foot (bare Si and bare Si)", "note": "Its own record lists a doubt.", "r²SCAN+rVV10": -0.69, "HSE06-D3(BJ)": -1.04, "rev-vdW-DF2": -0.94, "RPBE": 0.2}, {"member": "(001)-2×1, at the two atoms of one dimer (bare Si and bare Si)", "note": "Its own record lists a doubt.", "r²SCAN+rVV10": -0.74, "HSE06-D3(BJ)": -1.1, "rev-vdW-DF2": -0.75, "RPBE": 0.33, "ωB97M-V on a cluster": -0.95}, {"member": "(110), at two bonded surface atoms (bare Si and bare Si)", "note": "Its own record lists a doubt.", "r²SCAN+rVV10": -0.71, "CCSD(T) on a cluster": -0.8, "HSE06-D3(BJ)": -1.01, "rev-vdW-DF2": -0.72, "RPBE": 0.38, "ωB97M-V on a cluster": -0.87}], "agreement": {"margin": 0.03, "all methods but RPBE and ωB97M-V on a cluster and CCSD(T) on a cluster": {"on_each_member's_sign": {"agree": 3, "disagree": 0}, "on_each_pair's_order": {"agree": 0, "disagree": 1, "too_close_to_tell": 2}}, "all methods": {"on_each_member's_sign": {"agree": 0, "disagree": 3}, "on_each_pair's_order": {"agree": 0, "disagree": 1, "too_close_to_tell": 2}}, "HSE06-D3(BJ) against r²SCAN+rVV10": {"on_each_member's_sign": {"agree": 3, "disagree": 0}, "on_each_pair's_order": {"agree": 1, "disagree": 0, "too_close_to_tell": 2}, "mean_difference": -0.337, "mean_absolute_difference_as_percent_of_the_mean_size": 47.2, "mean_absolute_difference_in_changes_between_members_as_percent_of_their_mean_size": 120.0}, "rev-vdW-DF2 against r²SCAN+rVV10": {"on_each_member's_sign": {"agree": 3, "disagree": 0}, "on_each_pair's_order": {"agree": 0, "disagree": 1, "too_close_to_tell": 2}, "mean_difference": -0.09, "mean_absolute_difference_as_percent_of_the_mean_size": 12.6, "mean_absolute_difference_in_changes_between_members_as_percent_of_their_mean_size": 480.0}, "RPBE against r²SCAN+rVV10": {"on_each_member's_sign": {"agree": 0, "disagree": 3}, "on_each_pair's_order": {"agree": 0, "disagree": 1, "too_close_to_tell": 2}, "mean_difference": 1.02, "mean_absolute_difference_as_percent_of_the_mean_size": 142.5, "mean_absolute_difference_in_changes_between_members_as_percent_of_their_mean_size": 400.0}, "ωB97M-V on a cluster against r²SCAN+rVV10": {"on_each_member's_sign": {"agree": 2, "disagree": 0}, "on_each_pair's_order": {"agree": 0, "disagree": 0, "too_close_to_tell": 1}, "mean_difference": -0.185, "mean_absolute_difference_as_percent_of_the_mean_size": 25.5, "mean_absolute_difference_in_changes_between_members_as_percent_of_their_mean_size": 166.7}}}, {"quantity": "the reaction energy, in eV", "methods_and_checks": [{"for": ["(001)-2×1 with rebonded SB steps, at two neighbouring rebonded atoms at a step's foot (bare Si and bare Si)"], "about": "Plane-wave PAW DFT on slabs in the DFT code, with no zero-point terms. A learned potential proposed the structures, r²SCAN+rVV10 converged them, and any other method is a single point on those. This sort of step missed our check against measurements. Against 3 measured activation energies of hydrides' and HCl's sticking on Si(001) and Ge(001), with zero-point terms added and the lowest of our mechanisms for each, r²SCAN+rVV10 was off by 0.33 eV on average (98% of their mean size), and too low in each. On the same structures the error was 0.26 eV (77%) in HSE06-D3(BJ), 0.21 eV (62%) in rev-vdW-DF2, 0.19 eV (57%) in RPBE. An apparent activation energy of sticking is only a rough measure of the saddle's energy from the gas. RPBE has no dispersion term, so can put a state that dispersion binds, as it does a large adsorbed molecule, far too high. The methods' agreement is therefore also counted without it."}, {"for": ["(001)-2×1, at the two atoms of one dimer (bare Si and bare Si)", "(110), at two bonded surface atoms (bare Si and bare Si)"], "about": "Plane-wave PAW DFT on slabs in the DFT code, with no zero-point terms. A learned potential proposed the structures, r²SCAN+rVV10 converged them, and any other method is a single point on those. This sort of step missed our check against measurements. Against 3 measured activation energies of hydrides' and HCl's sticking on Si(001) and Ge(001), with zero-point terms added and the lowest of our mechanisms for each, r²SCAN+rVV10 was off by 0.33 eV on average (98% of their mean size), and too low in each. On the same structures the error was 0.26 eV (77%) in HSE06-D3(BJ), 0.21 eV (62%) in rev-vdW-DF2, 0.19 eV (57%) in RPBE. An apparent activation energy of sticking is only a rough measure of the saddle's energy from the gas. RPBE has no dispersion term, so can put a state that dispersion binds, as it does a large adsorbed molecule, far too high. The methods' agreement is therefore also counted without it. A value “on a cluster” is a hybrid's on the slab, corrected to the named method on a cluster that is cut from it, and so isn't independent of that hybrid's."}], "members": [{"member": "(001)-2×1 with rebonded SB steps, at two neighbouring rebonded atoms at a step's foot (bare Si and bare Si)", "note": "Its own record lists a doubt.", "r²SCAN+rVV10": -2.99, "HSE06-D3(BJ)": -3.35, "rev-vdW-DF2": -3.01, "RPBE": -1.84}, {"member": "(001)-2×1, at the two atoms of one dimer (bare Si and bare Si)", "note": "Its own record lists a doubt.", "r²SCAN+rVV10": -2.87, "HSE06-D3(BJ)": -3.2, "rev-vdW-DF2": -2.7, "RPBE": -1.56}, {"member": "(110), at two bonded surface atoms (bare Si and bare Si)", "note": "Its own record lists a doubt.", "r²SCAN+rVV10": -2.68, "HSE06-D3(BJ)": -2.99, "rev-vdW-DF2": -2.49, "RPBE": -1.28}], "agreement": {"margin": 0.03, "all methods but RPBE": {"on_each_member's_sign": {"agree": 3, "disagree": 0}, "on_each_pair's_order": {"agree": 3, "disagree": 0}}, "all methods": {"on_each_member's_sign": {"agree": 3, "disagree": 0}, "on_each_pair's_order": {"agree": 3, "disagree": 0}}, "HSE06-D3(BJ) against r²SCAN+rVV10": {"on_each_member's_sign": {"agree": 3, "disagree": 0}, "on_each_pair's_order": {"agree": 3, "disagree": 0}, "mean_difference": -0.333, "mean_absolute_difference_as_percent_of_the_mean_size": 11.7, "mean_absolute_difference_in_changes_between_members_as_percent_of_their_mean_size": 16.1}, "rev-vdW-DF2 against r²SCAN+rVV10": {"on_each_member's_sign": {"agree": 3, "disagree": 0}, "on_each_pair's_order": {"agree": 3, "disagree": 0}, "mean_difference": 0.113, "mean_absolute_difference_as_percent_of_the_mean_size": 4.4, "mean_absolute_difference_in_changes_between_members_as_percent_of_their_mean_size": 67.7}, "RPBE against r²SCAN+rVV10": {"on_each_member's_sign": {"agree": 3, "disagree": 0}, "on_each_pair's_order": {"agree": 3, "disagree": 0}, "mean_difference": 1.29, "mean_absolute_difference_as_percent_of_the_mean_size": 45.2, "mean_absolute_difference_in_changes_between_members_as_percent_of_their_mean_size": 80.6}}}]}